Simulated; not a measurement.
{"formula": "LaSc2Ag2Sn2", "space_group": "R-3m", "property": "relaxed structure and formation energy", "method": {"name": "r²SCAN", "program": "dft", "known_error": "On alloys and other crystals with few anions or none in our tests, it missed measured formation enthalpies by 0.05 eV per atom and volumes by 1.5% on average. Its competing phases and elements may have used any of our builds. Put on one zero, their energies agreed within 0.13 meV per atom in nine of ten, but about one magnetic run in fifty ended in another state."}, "notes": ["A learned potential took the relaxation's first steps, and DFT finished it. No distortion of lower symmetry was looked for, except any that an order of spins or orbitals brings, so the crystal may be unstable against one.", "The values with spin–orbit coupling rest on a further run, with no atom moved. All the others leave it out.", "The hull is built from a list of measured and predicted phases of these elements, in the same method. Most of those were relaxed by a learned potential and then loosely by DFT, which in a few left the potential's cell as it was.", "In our tests the cohesive energies of 22 transition metals missed by 0.4 eV per atom on average, and a compound carries its elements' errors in proportion.", "The states at the Fermi level are averaged over about 0.1 eV.", "Our list of phases has no other structure of this formula, so none was compared.", "r²SCAN puts grey tin, the reference for Sn, about 0.1 eV per atom too far below white tin, the metal (against the real difference in Mehl et al., arXiv:2010.07168). So a metal's formation energy can be about 0.1 eV too high for each Sn atom, as our fit to measured intermetallics also finds, with a wide scatter. That changes its energy above the hull only where elemental Sn is a competing phase."], "values": {"formation_energy_eV_per_atom": -0.552, "energy_above_hull_meV_per_atom": 87, "cohesive_energy_eV_per_atom": 4.02, "band_gap_eV": 0.0, "states_at_fermi_level_per_eV_per_atom": 0.58, "unenhanced_sommerfeld_coefficient_mJ_per_K2_per_mol_of_atoms": 1.36, "density_g_per_cm3": 6.74, "volume_Å3_per_atom": 23.99, "magnetic_order": "none", "formation_energy_with_spin_orbit_eV_per_atom": -0.554, "band_gap_with_spin_orbit_eV": 0.0, "states_at_fermi_level_with_spin_orbit_per_eV_per_atom": 0.58, "dimensions_of_bonding": 3, "is_polar": false, "nearest_neighbours_Å": {"Sc–Ag": 2.81, "Ag–Sn": 2.88, "La–Sn": 3.37}, "neighbours": {"La": "6 Sn at 3.37 Å and 2 Sc at 3.56 Å", "Sc": "3 Ag at 2.81 Å, 4 Sn (1 at 3.13 and 3 at 3.16 Å), 3 Sc at 3.14 Å and 1 La at 3.56 Å [3 more Ag at 3.52 Å]", "Ag": "3 Sc at 2.81 Å, 3 Sn at 2.88 Å and 1 Ag at 2.89 Å", "Sn": "3 Ag at 2.88 Å, 4 Sc (1 at 3.13 and 3 at 3.16 Å) and 3 La at 3.37 Å"}, "shortest_distances_of_other_pairs_Å": {"La–Ag": 3.97}, "lowest_mixture_of_other_formulas": [{"formula": "LaAgSn", "space_group": "P6_3mc", "share_of_atoms": 0.367, "formation_energy_eV_per_atom": -0.722, "structure_is_by_analogy": true}, {"formula": "Sc5Sn3", "space_group": "P6_3/mcm", "share_of_atoms": 0.327, "formation_energy_eV_per_atom": -0.753, "structure_is_from": "the Materials Project"}, {"formula": "ScAg2", "space_group": "I4/mmm", "share_of_atoms": 0.184, "formation_energy_eV_per_atom": -0.292, "structure_is_from": "the Materials Project"}, {"formula": "LaScAg2Sn2", "space_group": "P-3m1", "share_of_atoms": 0.122, "formation_energy_eV_per_atom": -0.607, "structure_is_from": "OQMD"}], "energy_above_that_mixture_meV_per_atom": 87}, "structure": {"cell": {"a": 4.732, "c": 25.979}, "sites": [["La", "3a", 0, 0, 0], ["Sc", "6c", 0, 0, 0.1369], ["Ag", "6c", 0, 0, 0.4444], ["Sn", "6c", 0, 0, 0.2574]], "relaxed_in": "r²SCAN", "before_relaxation": {"source": "a calculated one from the Alexandria database", "space_group": "R-3m", "cell": {"a": 4.759, "c": 25.859}, "sites": [["La", "3a", 0, 0, 0], ["Sc", "6c", 0, 0, 0.1369], ["Ag", "6c", 0, 0, 0.4433], ["Sn", "6c", 0, 0, 0.2586]]}}, "notes_on_the_results": {"notes": ["The formation energy is relative to double hcp La, hcp Sc (ferromagnetic in r²SCAN, unlike the real metal; the moments lower that metal by about 40 meV per Sc atom), fcc Ag and grey Sn.", "No lower state came from starting with parallel or opposed spins. The first, coarse run had moments, which died in the relaxation."]}, "run_times": {"relaxation_and_ground_state": ["The learned potential PET-MAD, first guess at the structure, which DFT may not use (7 atoms): 14 s on 4 vCPUs (Intel Xeon).", "r²SCAN single point, 10 runs: from 6 s (7 atoms, 242 k-points, light settings) to 33 s (14 atoms, 121 k-points, spin-polarised, light settings) on 4 vCPUs, summing to 2.4 min.", "r²SCAN single point, 2 runs (14 atoms, 128 k-points, spin-polarised, light settings): 36 to 52 s each on 16 vCPUs (AMD EPYC).", "r²SCAN relaxation, 2 runs (7 atoms, 256 k-points, spin-polarised): 13 s (5 steps) and 21 s (4 steps) on 16 vCPUs (AMD EPYC).", "r²SCAN single point with band energies (7 atoms, 338 k-points, bands at 154 k-points): 7 s on 16 vCPUs (AMD EPYC).", "r²SCAN single point with density of states (7 atoms, 108 k-points, 864-point k-mesh for the density of states): 8 s on 4 vCPUs (AMD EPYC).", "r²SCAN+SOC single point with density of states (7 atoms, 108 k-points, 864-point k-mesh for the density of states): 17 s on 16 vCPUs (AMD EPYC).", "Together these used 50 vCPU-minutes."]}}